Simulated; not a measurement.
{"material": "amorphous Sb₂S₃", "nominal_atomic_percent": {"S": 60.0, "Sb": 40.0}, "how_its_cells_were_made": "A learned potential (a NEP) cooled 6 melts of about 100 atoms (starting temperature 1200 K) at 0.7 K/ps, under 0.3 GPa, and another, PET-MAD, annealed them. VASP, in r²SCAN+rVV10 without spin, then relaxed each glass's atoms and volume at 0 K. The melts were cooled under a load, which was chosen to bring six trial glasses near their measured densities. So fast a quench leaves more disorder than a real glass has, and the composition may really crystallise or unmix.", "cell": "Number 6 of 6. One cell's values scatter about the glass's.", "atoms_in_the_cell": {"S": 60, "Sb": 40}, "structure": {"method": "A learned potential's quench, last relaxed in r²SCAN+rVV10 by our DFT code.", "cubic_cell_side_angstrom": 13.983, "positions_angstrom": {"S": [[6.72, 0.71, 1.34], [10.07, 3.98, 4.84], [7.56, 11.3, 0.79], [4.08, 2.94, 13.1], [11.84, 9.13, 5.13], [7.28, 12.93, 9.7], [3.58, 7.98, 4.18], [4.12, 6.56, 8.19], [13.3, 1.91, 5.64], [0.1, 9.88, 10.32], [0.91, 8.66, 6.96], [0.73, 3.22, 1.01], [6.45, 12.14, 6.48], [9.98, 6.87, 12.85], [7.86, 5.91, 7.32], [9.78, 11.86, 4.97], [12.66, 12.71, 12.37], [10.03, 9.16, 1.98], [6.03, 4.35, 10.32], [13.17, 0.1, 1.74], [5.53, 12.66, 12.28], [9.08, 0.02, 12.67], [1.82, 0.26, 13.25], [10.76, 11.68, 9.63], [2.97, 10.37, 13.07], [4.93, 4.71, 5.4], [11.05, 7.15, 9.5], [7.76, 3.48, 13.12], [10.05, 2.07, 1.73], [7.06, 9.53, 4.48], [4.82, 10.07, 9.69], [8.82, 9.45, 8.0], [1.89, 4.06, 3.87], [2.01, 11.7, 8.03], [10.43, 0.68, 7.47], [3.84, 7.3, 11.58], [13.27, 5.31, 5.95], [2.7, 0.3, 2.64], [3.69, 0.85, 5.8], [11.04, 3.38, 12.15], [3.02, 0.86, 9.72], [0.92, 6.22, 9.54], [2.28, 3.49, 7.4], [13.6, 0.06, 9.07], [5.47, 8.33, 1.22], [4.75, 5.06, 1.82], [1.85, 7.35, 1.16], [8.38, 6.09, 1.97], [13.29, 6.03, 12.94], [5.85, 1.84, 8.02], [4.25, 11.56, 3.92], [8.08, 0.99, 4.85], [12.17, 6.34, 2.76], [0.72, 10.32, 3.56], [7.35, 7.5, 10.54], [10.76, 4.07, 8.29], [12.88, 12.68, 5.39], [0.92, 3.11, 11.36], [8.72, 2.1, 9.95], [13.55, 9.86, 0.01]], "Sb": [[2.86, 4.71, 9.53], [5.07, 9.43, 12.07], [8.92, 4.37, 11.09], [13.12, 4.8, 10.81], [4.2, 3.3, 3.49], [7.89, 11.97, 11.96], [10.82, 0.21, 5.02], [11.58, 13.85, 10.48], [8.98, 13.71, 1.14], [1.52, 12.93, 10.21], [0.13, 8.19, 4.65], [10.11, 7.29, 3.6], [10.31, 6.28, 7.28], [4.41, 13.81, 7.93], [8.85, 12.17, 7.97], [5.73, 6.84, 3.22], [12.28, 10.32, 11.96], [13.59, 3.36, 7.5], [12.49, 3.91, 4.03], [3.24, 9.21, 1.99], [8.37, 2.84, 3.28], [5.7, 4.79, 12.79], [11.23, 5.08, 0.05], [5.51, 12.58, 0.78], [6.25, 1.86, 10.44], [8.88, 2.62, 7.36], [1.33, 8.43, 12.99], [2.4, 13.07, 4.75], [9.46, 8.8, 10.33], [8.44, 8.02, 0.48], [13.74, 10.65, 7.9], [2.02, 4.38, 13.26], [7.43, 12.08, 4.2], [12.29, 11.1, 3.64], [13.66, 1.42, 13.65], [6.71, 7.94, 8.19], [1.26, 12.84, 1.23], [2.57, 5.46, 5.77], [5.0, 10.06, 5.7], [2.93, 8.37, 9.48]]}}, "density": {"method": "The volume that VASP's r²SCAN+rVV10 gave after the learned potential's quench.", "known_error": "It was about 4% under the measured density in 32 chalcogenide glasses and films.", "g_per_cm3": 4.13}, "thermal_conductivity": {"method": "Calculated by the harmonic theory of Allen and Feldman, in r²SCAN+rVV10 without spin, by our plane-wave PAW DFT code. That relaxed the cell's atoms again at its volume, to 0.003 eV/Å, and found its force constants by perturbation theory, at 300 eV and Γ. They were interpolated to 4×4×4 wavevectors, with the long-ranged forces of the Born charges. A mode's diffusivity sums its couplings to the others by the heat flux, and we gave that sum's delta function a Gaussian's standard deviation of 0.47 meV, which is four spacings of the lower half of the modes. The modes have Bose–Einstein statistics, and the structure is frozen at every temperature. Anharmonicity, the long free paths of sound waves, any electrons' heat and a film's interfaces are left out.", "known_error": "It usually reads low, and it failed its check on changes. For about 35 chalcogenide glasses and films at room temperature, it gave a median of about 0.75 of the measured value, and 0.6 to 1.15 for eight in ten. Most bulk selenides read about 0.7, as did Ge₂Sb₂Te₅, the best-measured film, while one laboratory's films and two Te-rich glasses mostly read high. It followed the changes among bulk Ge–Ga–Se glasses, but among like tellurides it did worse than assuming none. Other temperatures are unchecked, and many such glasses soften or crystallise below 600 K.", "at_300_k_w_per_m_k": 0.228, "along_x_y_and_z_at_300_k_w_per_m_k": [0.248, 0.205, 0.232], "by_temperature_w_per_m_k": {"100 K": 0.175, "150 K": 0.201, "200 K": 0.216, "250 K": 0.224, "300 K": 0.228, "400 K": 0.233, "500 K": 0.236, "600 K": 0.237}}, "dielectric_response": {"method": "Perturbation theory in r²SCAN+rVV10 by our DFT code, on one shifted k-point, with the ions' part from the harmonic modes at Γ. One soft mode can dominate that part in a cell.", "known_error": "These weren't checked against measurements, and defect levels in a quenched cell's gap can inflate them. In 99 chalcogenide cells the electronic constant was a median 6% above that of a method in VASP, and the static one 9%.", "electronic_dielectric_constant": 8.1, "static_dielectric_constant": 26.9, "mean_born_charges_e": {"S": -2.21, "Sb": 3.32}}, "run_times": ["r²SCAN+rVV10 relaxation, perturbation theory with a field and Allen–Feldman sums in our DFT code (100 atoms): 687 s on 16 vCPUs (AMD EPYC)."]}